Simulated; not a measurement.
{"material": "amorphous Ti₀.₇Si₀.₃O₁.₄₅N₀.₃₆ on Si", "family": "amorphous insulators on silicon, germanium and other cubic channels", "design": {"channel": "Si", "host": "Ti", "guest": "Si", "share": 0.3, "nitrogen": 0.2}, "what": "band alignment of amorphous Ti₀.₇Si₀.₃O₁.₄₅N₀.₃₆ and Si(001), as the mean of 10 stacks", "method": "A stack is periodic, with two abrupt interfaces on Si(001), and has no native oxide, interlayer or hydrogen. No fixed charge is added. The insulator has just enough extra anions to take the electrons of the faces' cut bonds. The insulator was melted and quenched between the faces by the learned potential PET-MAD, with every mass set to 25 u, under restraints that keep the channel whole, its back bonds free of anions, the anions apart and the film unpolarised. Then r²SCAN relaxed it for up to about eight steps at one k-point, with the channel's inner planes held, and lined up the two sides by the potentials at their atoms. The insulator's edges are medians over 6 cells of the glass alone, which PET-MAD quenched and r²SCAN relaxed. They are from PBE0 with 1/ε∞ of exact exchange, in one snapshot of PET-MAD's zero-point and 300 K vibrations. The channel's edges are HSE06's at r²SCAN's lattice, with the valence edge raised as spin–orbit coupling raises r²SCAN's. The code is our DFT code, but for the channel's lattice and spin–orbit shift and the glass's ε∞, which are VASP's. VASP is version 6.6.1, in our patched build r9 for the channel, and our patched build r10 for the permittivity. Stacks and cells of the glass are tested by their structures, with limits of our own, and those that fail are left out of the means. A stack fails if no chain of bonds leads through its insulator, if it holds a molecule of N₂, or if it partly crystallised. A cell of the glass fails for either of the last two reasons, and also counts as partly crystallised if neighbouring cations' bond-order vectors q₆ overlap by over 0.5 on average. One with a bond between two anions is also run in r²SCAN on 2×2×2 k-points, and fails unless it has a gap of at least 0.5 eV there. Any that fail several tests are counted under only one. The method's own check against measurements was made without these tests. In 3 of the 6 cells of the glass that count, the conduction edge passes over a different number of empty levels in the snapshot than at rest, so its shift with the vibrations is partly a change of level. PET-MAD gives forces in two ways, as the gradient of its energy and by a quicker direct prediction, which needn't agree with it. The glass alone was quenched with the gradient. The stacks, and the glasses in the method's own check against measurements, were quenched with the direct forces. On average, the middles of the stacks' films are 97% as dense as the glass. The optical permittivity is from r²SCAN in VASP.", "check_against_measurements": {"summary": "This method failed its check, against internal photoemission from one group on 12 channels and photoemission from seven groups on silicon. Between channels, a change in the insulator's conduction edge over the channel's valence edge was 0.68 eV off (root mean square), where 0.5 was allowed and predicting no change gives 0.70. A change of insulator was 0.69 eV off for electrons, against 0.64, and 0.87 for holes, against 0.92. Without silica, both were about twice as far off as predicting no change. Against internal photoemission, the conduction edges of insulators other than silica lay 0.5 eV too low on silicon, on average, and 0.5 eV too high on germanium. Barriers for holes were 0.7 eV too high on average, and Al₂O₃'s and HfO₂'s on silicon 0.9 to 2.3 eV too high. Nine of the alloy channels weren't compared, SiGe among them. The channel's gap, which the barrier for electrons subtracts, is unchecked, as are the density, the permittivity and the bonds.", "properties": {}}, "caveats": ["The potential feels no long-range field, and it sets where the ions near the interface end up, and so the interface's dipole. Melting eight pairs again in r²SCAN moved their mean barriers by up to 0.7 eV, and the standard errors leave that out.", "A stack has a gap if r²SCAN gives it over 0.3 eV at its one k-point. The others are averaged in, and the mean is unsound if they are the majority.", "By our own rule, a cell is partly crystallised if its cations' strongest Bragg peak is over half a perfect crystal's. Glassy ones have 0.15 to 0.4 of it, and some lie between.", "The hybrid's gaps of these glasses can miss those of real films by about 2 eV either way. Silica's is 9.9 eV against a measured 8.9 (Afanas'ev and Stesmans, 2000)."], "against_photoemission": "This very pair wasn't compared. In the check's TiO₂ on Si, the barrier for holes is 1.13 eV above one group's measured value. Nitrogen moves the valence edge, and this design may miss by another amount.", "percent_of_stacks_with_a_gap": 40.0, "channel_gap_ev": 1.117, "values": {"electron_barrier_ev": null, "hole_barrier_ev": null, "insulator_gap_ev": 4.282, "density_g_cm3": 2.991, "optical_permittivity": 4.228}, "standard_errors_of_sampling": {"electron_barrier_ev": 0.146, "hole_barrier_ev": 0.132, "insulator_gap_ev": 0.111, "density_g_cm3": 0.045, "optical_permittivity": 0.086}, "standard_deviation_between_stacks_ev": 0.376, "with_the_glass_edges_from": {"r2scan": {"electron_barrier_ev": null, "hole_barrier_ev": null}, "hse06": {"electron_barrier_ev": null, "hole_barrier_ev": null}, "dielectric_dependent_pbe0_at_rest": {"electron_barrier_ev": null, "hole_barrier_ev": null}}, "tests_of_the_structures": {"stacks": {"calculated": 10, "passed": 10}, "cells_of_the_glass": {"calculated": 6, "passed": 6}}, "definitions": "The barrier for holes is the channel's valence edge less the insulator's, and that for electrons is the insulator's conduction edge less the channel's. By our own rule, the glass's valence edge passes over one filled level for every 20 anions, which in oxides usually puts it 0.2 to 0.7 eV under the highest, and with nitrogen can put it further. Its conduction edge passes over up to as many empty levels that are spread over fewer than ten atoms.", "notes_on_the_results": {"why_null": "Most of this design's stacks have no gap, so charge can cross their interfaces and pin the line-up. The mean barriers are left null, as are those of each stack with no gap."}, "run_times": ["r²SCAN and HSE06 on the channel's crystal in our DFT code (8 atoms): 26 s on 16 vCPUs (Intel Xeon).", "melt and quench of the insulator on the channel with PET-MAD, 10 runs (224 atoms): 439 to 985 s each on 16 vCPUs (AMD EPYC, Intel Xeon).", "r²SCAN relaxation of the stack in our DFT code, 10 runs (224 atoms): 109 to 257 s each on 16 vCPUs (AMD EPYC, Intel Xeon).", "melt, quench and vibrations of the glass with PET-MAD, on its energy's gradient, 6 runs (113 atoms): 3,133 to 3,794 s each on 4 vCPUs (AMD EPYC).", "r²SCAN relaxation of the glass in our DFT code, 6 runs (113 atoms): 239 to 993 s each on 16 vCPUs (AMD EPYC, Intel Xeon).", "levels of the glass in our DFT code, once with HSE06 and twice with dielectric-dependent PBE0, 6 runs (113 atoms): 463 to 808 s each on 16 vCPUs (Intel Xeon)."]}